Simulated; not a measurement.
{"material": "NiAl(110) on B-ended TaB₂(0001) (aluminium diboride structure)", "family": "metal films on borides", "design": {"metal": "NiAl(110)", "substrate": "TaB2(0001):B"}, "interface": "NiAl(110) on B-ended TaB₂(0001) (aluminium diboride structure)", "metal_structure": "caesium chloride", "model": "A clean film on a clean face, at 0 K. It is strained to a common cell with at least six of its atoms to a layer, and never to a smaller one or a multiple of that, even where the two lattices match, so it usually meets the face at many different sites. The work of adhesion is the work to part them, or twice the metal's surface energy if that is less. The contact angle follows from it by the Young–Dupré equation.", "method": "r²SCAN+rVV10 with PAW at 450 eV, in the DFT code. The learned potential PET-MAD searched for the face's reconstruction and the film's placing, and DFT relaxed the lowest that it found, with the ceramic's lower half held and the film's outer layers rigid. There is no dipole correction. Each material's crystal and surface energy, and an insulator's band edges, were calculated once beforehand, and aren't among this design's timed runs.", "check_against_measurements": {"summary": "The work of adhesion was compared with published wetting, mostly read at second hand (Samsonov 1973, Passerone 2006 and 2007, and others). Nearly all is of liquid drops, whose works were divided by 0.78, the median ratio of the liquids' measured tensions to the calculated surface energies. On 18 pairs, changes were 1.21 J/m² off, against 1.36 for predicting none. All 18 were calculated to wet fully, though 13 were measured at over 90°, perhaps on oxidised faces. Each value is then twice the metal's surface energy, whatever the substrate. With one disputed pair, Cu on TiB₂, the method is no better than predicting no change. The height is unchecked. Those pairs are all on TiB₂, ZrB₂ and HfB₂, so the other borides are unchecked, as are films of Sb, Bi and compounds.", "properties": {"work of adhesion": {"bar": "missed, with an error in a change of 1.21 J/m² where at most 0.45 was allowed, and 55% of signs right where 80% were needed", "least_change_taken_as_resolved": "1.3 J/m²"}}}, "warnings": ["The film is perfectly ordered, and none of its elements is let gather at a face. Its contact angle is only formal."], "work_of_adhesion_J_per_m2": 3.02, "work_to_part_J_per_m2": 3.02, "work_to_part_before_sides_relax_J_per_m2": 4.15, "work_to_part_by_PET_MAD_J_per_m2": 2.28, "contact_angle_degrees": 59, "metal_surface_energy_J_per_m2": 2.0, "ceramic_surface_energy_mean_of_both_faces_J_per_m2": 2.98, "first_layer_above_highest_ceramic_atom_angstrom": 1.78, "first_layer_to_nearest_ceramic_atom": {"Al–B": {"least_angstrom": 2.26, "mean_angstrom": 2.27}, "Al–Ta": {"least_angstrom": 4.03, "mean_angstrom": 4.04}, "Ni–B": {"least_angstrom": 2.09, "mean_angstrom": 2.15}, "Ni–Ta": {"least_angstrom": 2.79, "mean_angstrom": 3.5}}, "in_the_top_angstrom_of_a_cell_of_the_bare_face": "2 B", "area_angstrom2": 66.0, "film_principal_strains": [0.0184, -0.0646], "angle_as_laid_between_film_shortest_in_plane_bond_and_face_shortest_repeat_degrees": 27.0, "k_mesh": [5, 2, 1], "crystals": ["NiAl is indexed in Pm-3m, with a = 2.857 Å, as DFT relaxed it. It started from the Crystallography Open Database's entry 9008802, which PET-MAD relaxed first."], "structure_relaxed_by_PET_MAD": {"cell_angstrom": [[4.629, 2.673, 0.0], [-6.172, 10.691, 0.0], [0.0, 0.0, 27.379]], "elements": ["B", "B", "B", "B", "B", "B", "B", "B", "B", "B", "B", "B", "B", "B", "B", "B", "Ta", "Ta", "Ta", "Ta", "Ta", "Ta", "Ta", "Ta", "B", "B", "B", "B", "B", "B", "B", "B", "B", "B", "B", "B", "B", "B", "B", "B", "Ta", "Ta", "Ta", "Ta", "Ta", "Ta", "Ta", "Ta", "B", "B", "B", "B", "B", "B", "B", "B", "B", "B", "B", "B", "B", "B", "B", "B", "Ta", "Ta", "Ta", "Ta", "Ta", "Ta", "Ta", "Ta", "Al", "Al", "Al", "Al", "Al", "Al", "Ni", "Ni", "Ni", "Ni", "Ni", "Ni", "Al", "Al", "Al", "Al", "Al", "Al", "Ni", "Ni", "Ni", "Ni", "Ni", "Ni", "Al", "Al", "Al", "Al", "Al", "Al", "Ni", "Ni", "Ni", "Ni", "Ni", "Ni", "Al", "Al", "Al", "Al", "Al", "Al", "Ni", "Ni", "Ni", "Ni", "Ni", "Ni"], "positions_angstrom": [[0.005, 8.859, 13.801], [-3.125, 8.936, 13.802], [1.575, 6.242, 13.699], [-1.538, 6.224, 13.59], [3.059, 3.584, 13.614], [0.004, 3.529, 13.614], [-1.549, 11.592, 13.591], [1.567, 0.914, 13.698], [-3.048, 7.1, 13.803], [-1.546, 9.845, 13.802], [-1.564, 4.43, 13.701], [0.008, 7.116, 13.586], [-0.003, 1.817, 13.612], [1.571, 4.434, 13.615], [-4.633, 9.813, 13.589], [3.058, 1.776, 13.701], [-4.619, 8.001, 12.033], [-3.09, 10.698, 11.998], [-3.084, 5.342, 11.998], [-1.555, 8.039, 12.034], [-1.55, 2.683, 11.958], [0.002, 5.339, 11.973], [-0.006, 0.007, 11.974], [1.547, 2.666, 11.957], [-0.003, 8.911, 10.347], [-3.087, 8.908, 10.347], [1.534, 6.244, 10.329], [-1.545, 6.248, 10.34], [3.088, 3.564, 10.317], [-0.001, 3.567, 10.317], [-1.536, 11.578, 10.34], [1.544, 0.883, 10.329], [-3.086, 7.131, 10.346], [-1.541, 9.8, 10.347], [-1.546, 4.465, 10.329], [-0.008, 7.134, 10.34], [-0.0, 1.78, 10.317], [1.541, 4.457, 10.316], [-4.628, 9.791, 10.34], [3.093, 1.777, 10.329], [-4.629, 8.018, 8.665], [-3.086, 10.691, 8.665], [-3.086, 5.346, 8.665], [-1.543, 8.018, 8.665], [-1.543, 2.673, 8.665], [0.0, 5.346, 8.665], [0.0, 0.0, 8.665], [1.543, 2.673, 8.665], [-0.001, 8.909, 7.003], [-3.087, 8.909, 7.003], [1.542, 6.236, 7.003], [-1.544, 6.236, 7.003], [3.085, 3.563, 7.003], [-0.001, 3.563, 7.003], [-1.544, 11.582, 7.003], [1.542, 0.89, 7.003], [-3.086, 7.128, 7.002], [-1.542, 9.801, 7.002], [-1.542, 4.455, 7.002], [0.001, 7.128, 7.002], [0.001, 1.782, 7.002], [1.544, 4.455, 7.002], [-4.629, 9.801, 7.002], [3.087, 1.782, 7.002], [-0.0, 10.691, 5.5], [-3.086, 10.691, 5.5], [1.543, 8.018, 5.5], [-1.543, 8.018, 5.5], [3.086, 5.345, 5.5], [-0.0, 5.345, 5.5], [4.629, 2.673, 5.5], [1.543, 2.673, 5.5], [-2.041, 6.214, 15.795], [-0.009, 2.672, 15.736], [-4.147, 9.809, 15.798], [0.249, 7.54, 15.795], [2.311, 4.0, 15.737], [-1.814, 11.163, 15.795], [-1.99, 8.774, 15.614], [0.04, 5.277, 14.797], [2.176, 1.545, 15.739], [-4.197, 7.251, 15.611], [-2.2, 3.784, 15.739], [-0.035, 0.07, 14.796], [-3.097, 8.012, 17.761], [-1.016, 4.464, 17.772], [0.99, 0.87, 17.769], [-0.782, 9.35, 17.76], [1.248, 5.77, 17.769], [3.356, 2.235, 17.773], [-0.931, 6.936, 17.827], [1.184, 3.272, 17.754], [-2.986, 10.494, 17.77], [-3.207, 5.532, 17.769], [-1.205, 2.064, 17.755], [-5.262, 9.091, 17.828], [-2.07, 6.233, 19.859], [-0.013, 2.669, 19.859], [-4.128, 9.796, 19.859], [0.244, 7.569, 19.859], [2.302, 4.005, 19.859], [-1.813, 11.133, 19.859], [-1.942, 8.683, 19.859], [0.116, 5.119, 19.859], [2.173, 1.555, 19.859], [-4.256, 7.346, 19.859], [-2.199, 3.783, 19.859], [-0.141, 0.219, 19.859], [-3.099, 8.014, 21.879], [-1.041, 4.451, 21.879], [1.016, 0.887, 21.879], [-0.784, 9.351, 21.879], [1.273, 5.787, 21.879], [3.331, 2.224, 21.879], [-0.913, 6.901, 21.879], [1.145, 3.337, 21.879], [-2.97, 10.464, 21.879], [-3.228, 5.564, 21.879], [-1.17, 2.001, 21.879], [-5.285, 9.128, 21.879]]}, "structure_relaxed_by_DFT": {"cell_angstrom": [[4.629, 2.673, 0.0], [-6.172, 10.691, 0.0], [0.0, 0.0, 27.379]], "elements": ["B", "B", "B", "B", "B", "B", "B", "B", "B", "B", "B", "B", "B", "B", "B", "B", "Ta", "Ta", "Ta", "Ta", "Ta", "Ta", "Ta", "Ta", "B", "B", "B", "B", "B", "B", "B", "B", "B", "B", "B", "B", "B", "B", "B", "B", "Ta", "Ta", "Ta", "Ta", "Ta", "Ta", "Ta", "Ta", "B", "B", "B", "B", "B", "B", "B", "B", "B", "B", "B", "B", "B", "B", "B", "B", "Ta", "Ta", "Ta", "Ta", "Ta", "Ta", "Ta", "Ta", "Al", "Al", "Al", "Al", "Al", "Al", "Ni", "Ni", "Ni", "Ni", "Ni", "Ni", "Al", "Al", "Al", "Al", "Al", "Al", "Ni", "Ni", "Ni", "Ni", "Ni", "Ni", "Al", "Al", "Al", "Al", "Al", "Al", "Ni", "Ni", "Ni", "Ni", "Ni", "Ni", "Al", "Al", "Al", "Al", "Al", "Al", "Ni", "Ni", "Ni", "Ni", "Ni", "Ni"], "positions_angstrom": [[-0.001, 8.869, 13.754], [-3.122, 8.928, 13.754], [1.579, 6.241, 13.676], [-1.55, 6.227, 13.55], [3.051, 3.583, 13.566], [-0.001, 3.524, 13.566], [-1.555, 11.581, 13.549], [1.565, 0.92, 13.676], [-3.056, 7.105, 13.756], [-1.547, 9.838, 13.756], [-1.572, 4.422, 13.678], [0.006, 7.125, 13.55], [-0.005, 1.818, 13.566], [1.572, 4.432, 13.566], [-4.629, 9.807, 13.549], [3.044, 1.773, 13.678], [-4.641, 8.033, 11.984], [-3.091, 10.694, 11.971], [-3.086, 5.339, 11.971], [-1.536, 8.0, 11.984], [-1.546, 2.672, 11.926], [-0.007, 5.354, 11.937], [0.003, -0.01, 11.937], [1.541, 2.67, 11.926], [-0.003, 8.907, 10.336], [-3.09, 8.908, 10.336], [1.534, 6.242, 10.321], [-1.545, 6.244, 10.314], [3.087, 3.562, 10.302], [-0.001, 3.565, 10.302], [-1.538, 11.576, 10.314], [1.543, 0.88, 10.32], [-3.085, 7.127, 10.336], [-1.543, 9.801, 10.336], [-1.546, 4.464, 10.321], [-0.008, 7.132, 10.314], [-0.001, 1.779, 10.301], [1.54, 4.455, 10.302], [-4.63, 9.791, 10.314], [3.093, 1.775, 10.321], [-4.629, 8.018, 8.665], [-3.086, 10.691, 8.665], [-3.086, 5.346, 8.665], [-1.543, 8.018, 8.665], [-1.543, 2.673, 8.665], [0.0, 5.346, 8.665], [0.0, 0.0, 8.665], [1.543, 2.673, 8.665], [-0.001, 8.909, 7.003], [-3.087, 8.909, 7.003], [1.542, 6.236, 7.003], [-1.544, 6.236, 7.003], [3.085, 3.563, 7.003], [-0.001, 3.563, 7.003], [-1.544, 11.582, 7.003], [1.542, 0.89, 7.003], [-3.086, 7.128, 7.002], [-1.542, 9.801, 7.002], [-1.542, 4.455, 7.002], [0.001, 7.128, 7.002], [0.001, 1.782, 7.002], [1.544, 4.455, 7.002], [-4.629, 9.801, 7.002], [3.087, 1.782, 7.002], [-0.0, 10.691, 5.5], [-3.086, 10.691, 5.5], [1.543, 8.018, 5.5], [-1.543, 8.018, 5.5], [3.086, 5.345, 5.5], [-0.0, 5.345, 5.5], [4.629, 2.673, 5.5], [1.543, 2.673, 5.5], [-2.035, 6.226, 15.754], [-0.007, 2.671, 15.692], [-4.15, 9.803, 15.754], [0.242, 7.542, 15.754], [2.309, 4.005, 15.692], [-1.798, 11.162, 15.754], [-2.005, 8.801, 15.572], [0.042, 5.267, 14.726], [2.19, 1.538, 15.698], [-4.182, 7.228, 15.573], [-2.204, 3.802, 15.698], [-0.048, 0.076, 14.725], [-3.094, 8.015, 17.706], [-1.011, 4.465, 17.713], [0.995, 0.874, 17.711], [-0.779, 9.352, 17.706], [1.253, 5.772, 17.712], [3.36, 2.239, 17.713], [-0.926, 6.933, 17.793], [1.189, 3.27, 17.706], [-2.985, 10.499, 17.711], [-3.203, 5.532, 17.711], [-1.204, 2.069, 17.706], [-5.262, 9.098, 17.793], [-2.066, 6.234, 19.803], [-0.009, 2.67, 19.803], [-4.124, 9.798, 19.803], [0.248, 7.57, 19.803], [2.306, 4.007, 19.803], [-1.809, 11.134, 19.803], [-1.938, 8.684, 19.803], [0.12, 5.12, 19.803], [2.177, 1.557, 19.803], [-4.252, 7.348, 19.803], [-2.195, 3.784, 19.803], [-0.138, 0.22, 19.803], [-3.095, 8.016, 21.823], [-1.038, 4.452, 21.823], [1.02, 0.888, 21.823], [-0.78, 9.352, 21.823], [1.277, 5.789, 21.823], [3.335, 2.225, 21.823], [-0.909, 6.902, 21.823], [1.148, 3.338, 21.823], [-2.966, 10.466, 21.823], [-3.224, 5.566, 21.823], [-1.166, 2.002, 21.823], [-5.281, 9.13, 21.823]]}, "run_times": ["search of a film's placings with PET-MAD (120 atoms): 66 s on 16 vCPUs (AMD EPYC).", "r²SCAN+rVV10 relaxation of a slab, 5 runs (48 to 120 atoms): 29 to 445 s each on 16 vCPUs (AMD EPYC, Intel Xeon)."]}